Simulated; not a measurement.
{"property": "adsorption energy", "adsorbate": "MoF6", "adsorbate_name": "molybdenum hexafluoride", "adsorbate_formula": "F6Mo", "surface": "a free monolayer of MoS₂", "series": ["Adsorption of compounds of Mo on a free monolayer of MoS₂, changing the ligands", "Adsorption of the compounds MF6 on a free monolayer of MoS₂, changing the central atom M", "Adsorption of MoF6 on layered materials, changing the material"], "definition": "The energy of the slab with one adsorbate, less those of the relaxed clean slab and the free adsorbate, so that a negative one means binding. It has no zero-point, thermal or spin–orbit term.", "method": "Plane-wave PAW DFT, with a dipole correction and Gaussian smearing of 0.01 eV, extrapolated to none. r²SCAN+rVV10 relaxed the slabs at a cutoff of 570 eV with a shifted 2×2 mesh. rev-vdW-DF2, RPBE-D3 and HSE06-D3 are self-consistent single points on those structures, at 510 eV. D3 is the dftd3 library's, with zero damping for RPBE and Becke–Johnson damping for HSE06. The free adsorbate is in a box, at Γ. The DFT code's cutoffs are the middle of a smooth edge, and its single points have its search for lower electronic states. The slab's runs have no spin, and that with the adsorbate was tested for a magnetic state. This state may have a partly filled band, so it and the clean slab also had single points with a shifted 4×4 mesh. Those move its energy in r²SCAN+rVV10 only by 0.00 eV, and the first mesh's values are kept.", "slab": "The sheet has the bulk crystal's lattice, and one atom is held so that it can't drift. Its cell has 32 S and 16 Mo, and one adsorbate on one side, which is 0.72 per nm².", "search": "The learned potential PET-MAD with D3 and another learned potential proposed poses from 240 starts and 48 further moves. DFT took a few steps in 10 trials, and went on to relax 4. The search was for the whole molecule, and didn't look for its reactions, whose products may lie much lower. Starts were put in contact, so a barrier may lie between the gas and a structure here.", "known_errors": "Against 9 measured energies of hydrocarbons, N₂ and CO on graphite or graphene, r²SCAN+rVV10 passed our check. It missed them by 0.01 eV on average (3% of their mean), and changes between like cases by 0.02 eV (7%). The other methods' errors in the energies were 6% in rev-vdW-DF2 and 6% in RPBE-D3. None of those adsorbates had F or Mo, so this case counts as unchecked. In 76 adsorptions of molecules on silicon and, less often, its oxide and nitride, mostly weak ones, the mean differences from our values corrected to CCSD(T) were 8% (0.05 eV) for r²SCAN+rVV10, 10% for rev-vdW-DF2, 12% for ωB97M-V, 15% for RPBE-D3 and 17% for HSE06-D3. In 70 random cases, two searches that were at least as thorough as this one differed by over 0.05 eV in five (by up to 1.2 eV, or about 50%), and in a sixth only one of them found a minimum with the molecule whole. So a lower structure is missed in a few per cent or more. In 25 cases, 1.3 to 2 times the area moved the energy by 0.02 eV on average (1%), and 0.19 at most. In 27 cases on nine crystalline faces, a slab half as thick again moved it by 0.01 eV on average (1%) and 0.08 at most, but on rutile TiO₂(110) the thickness moved it by up to 0.3 eV (12%).", "doubts": ["Some of these results are doubtful; see the notes after them."], "adsorption_energy_eV": {"r²SCAN+rVV10": -0.32, "rev-vdW-DF2": -0.28, "RPBE-D3": -0.35, "HSE06-D3": -0.43}, "agreement": "The 4 functionals agree on the sign. They span 0.15 eV, or 47% of r²SCAN+rVV10's value.", "in_r²SCAN+rVV10": {"geometry": {"about": "A bond here is a distance within 0.4 Å of the sum of two covalent radii, or 0.3 Å with H.", "binding": "No atom of it is within bonding distance of the surface, and it has no ordinary hydrogen bond.", "pair_that_comes_nearest_to_a_bond_ang": {"adsorbate F to surface S": 3.23}, "height_of_its_lowest_F_over_the_outermost_S_ang": 2.75, "its_most_changed_bonds_free_and_adsorbed_ang": {"Mo–F": [[1.829, 1.836], [1.829, 1.836], [1.829, 1.836], [1.829, 1.831]]}, "largest_move_in_the_slab_but_for_H_ang": {"S": 0.01}, "shortest_distance_to_its_periodic_images_ang": 10.1}, "parts_of_the_energy_eV": {"straining_the_slab": 0.0, "straining_the_adsorbate": 0.0, "joining_the_two_in_those_shapes": -0.32}, "rVV10's_term_within_the_whole_eV": -0.23, "bader_charges_e": {"net_on_the_adsorbate's_atoms": -0.11}, "dipole_of_the_free_adsorbate_debye": 0.0, "shift_of_the_vacuum_level_on_adsorption_eV": 0.18, "structure": {"about": "In Å, from the slab's nearest atom, with z along the outward normal.", "cell_ang": [[12.693, 0.0, 0.0], [-6.346, 10.992, 0.0], [0.0, 0.0, 24.0]], "adsorbate": ["Mo 0.00 -1.82 3.82", "F 0.00 -0.32 4.87", "F 0.00 -3.32 2.76", "F 1.30 -2.57 4.88", "F 1.30 -1.08 2.76", "F -1.29 -2.57 4.88", "F -1.29 -1.07 2.76"], "nearest_atoms_of_the_slab": ["S 0.00 0.00 0.00", "S 1.59 -2.75 0.00", "S -1.59 -2.75 0.00", "S 3.17 0.00 0.00", "S -3.17 0.00 0.00", "S 0.00 -5.50 0.00", "Mo 0.00 -1.84 -1.55", "S 1.59 2.74 0.00", "S -1.59 2.74 0.00", "S 4.76 -2.75 0.00"]}}, "orbital_levels_from_the_vacuum_eV": {"about": "A thin slab's edges differ from a thick crystal's, and may be those of either face. An empty level within 1.2 eV of the vacuum is left out.", "r²SCAN+rVV10": {"clean_slab_over_the_whole_zone": {"highest_filled": -6.16, "lowest_empty": -4.4}, "free_adsorbate": {"highest_filled": -11.13, "lowest_empty": -6.26}, "clean_slab_on_the_mesh": {"highest_filled": -6.19, "lowest_empty": -4.34}, "with_the_adsorbate_on_the_mesh": {"highest_filled": -6.36, "lowest_empty": -6.14, "shares_of_those_on_the_adsorbate": [0.03, 0.99]}}, "HSE06": {"clean_slab_over_the_whole_zone": {"highest_filled": -6.38, "lowest_empty": -4.23}, "free_adsorbate": {"highest_filled": -12.32, "lowest_empty": -6.09}, "clean_slab_on_the_mesh": {"highest_filled": -6.44, "lowest_empty": -4.16}, "with_the_adsorbate_on_the_mesh": {"highest_filled": -6.51, "lowest_empty": -6.06, "shares_of_those_on_the_adsorbate": [0.0, 0.98]}}}, "notes_on_the_results": {"doubts": ["With the adsorbate the slab has little or no gap in r²SCAN+rVV10, so the energy may depend more than usual on the cell, the mesh and the functional."]}, "runs_below": "They are those on the slab with its adsorbate, and any that ran out of memory. The references' had like inputs, and are left out with their warnings. The first steps were stopped after six on purpose, which the DFT code can call a failure.", "run_times": ["relaxations with a learned potential, and not DFT (55 atoms): 12 s on one shared H100.", "search for poses with the learned potential PET-MAD-S 1.6.0 and D3 (55 atoms): 580 s on 16 vCPUs (AMD EPYC).", "r²SCAN+rVV10 first steps from several poses in the DFT code, 3 runs (55 atoms): 272 to 529 s each on 8 vCPUs (AMD EPYC).", "r²SCAN+rVV10 relaxation, 2 runs (55 atoms): 65 to 357 s each on 8 vCPUs (AMD EPYC).", "r²SCAN+rVV10 single point, 3 runs (55 atoms): 323 to 709 s each on 8 vCPUs (AMD EPYC).", "rev-vdW-DF2 and RPBE single points (55 atoms): 70 s on 8 vCPUs (AMD EPYC).", "HSE06 single point (55 atoms): 18 s on one H200."]}